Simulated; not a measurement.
{"formula": "La3IrGa3", "space_group": "C2/m", "property": "electric field gradients and quadrupole couplings", "method": {"name": "r²SCAN", "program": "dft", "known_error": "These runs use's own PAW data, which differ from the ground state's."}, "notes": ["The gradients are for atoms at rest. Vzz is the tensor's principal value of largest size. A coupling is the size of eQVzz/h, for the isotope's tabulated quadrupole moment Q (Stone, IAEA, INDC(NDS)-0833, 2021). A site's number counts its element's sites in the structure's order.", "Spin–orbit coupling is left out, which can move the gradients at and beside Ir. In our tests it moved some heavy elements' by next to nothing, and Bi's in Bi₂Se₃ by over half."], "caution": "Some of these results are doubtful; see the notes after them.", "structure": {"cell": {"a": 11.291, "b": 4.426, "c": 14.779, "beta": 107.49}, "sites": [["La", "4i", 0.0179, 0, 0.3863], ["La", "4i", 0.1114, 0, 0.9198], ["La", "4i", 0.2348, 0, 0.2384], ["Ir", "4i", 0.2616, 0, 0.6175], ["Ga", "4i", 0.3251, 0, 0.4634], ["Ga", "4i", 0.402, 0, 0.926], ["Ga", "4i", 0.4665, 0, 0.7663]], "relaxed_in": "r²SCAN", "starting_structure": "a calculated one from the Alexandria database"}, "values": {"sites": {"La1": {"Vzz_1e21_V_per_m2": 9.3, "asymmetry": 0.86, "isotope": "139La", "quadrupole_coupling_size_MHz": 46.3, "highest_NQR_line_MHz": 9.14}, "La2": {"Vzz_1e21_V_per_m2": -2.88, "asymmetry": 0.78, "isotope": "139La", "quadrupole_coupling_size_MHz": 14.3, "highest_NQR_line_MHz": 2.87}, "La3": {"Vzz_1e21_V_per_m2": -5.68, "asymmetry": 0.86, "isotope": "139La", "quadrupole_coupling_size_MHz": 28.3, "highest_NQR_line_MHz": 5.58}, "Ir": {"Vzz_1e21_V_per_m2": 22.3, "asymmetry": 0.41, "Vzz_axis": "at 82° to its shortest bond (to Ga)", "isotope": "191Ir", "quadrupole_coupling_size_MHz": 440, "highest_NQR_line_MHz": 226}, "Ga1": {"Vzz_1e21_V_per_m2": -6.05, "asymmetry": 0.77, "isotope": "69Ga", "quadrupole_coupling_size_MHz": 25.0, "highest_NQR_line_MHz": 13.7}, "Ga2": {"Vzz_1e21_V_per_m2": 2.6, "asymmetry": 0.1, "isotope": "69Ga", "quadrupole_coupling_size_MHz": 10.7, "highest_NQR_line_MHz": 5.38}, "Ga3": {"Vzz_1e21_V_per_m2": 2.88, "asymmetry": 0.11, "isotope": "69Ga", "quadrupole_coupling_size_MHz": 11.9, "highest_NQR_line_MHz": 5.96}}}, "ground_state": {"method": "r²SCAN", "program": "dft", "energy_above_hull_meV_per_atom": 55, "magnetic_order": "none"}, "notes_on_the_results": {"notes": ["By Löwdin's projections in the DFT code, Ir's d orbitals hold 8.07 electrons, and dxy + dx²−y² − (dxz + dyz)/2 − dz² is −0.04, with z along the axis of Vzz. These counts move charge from anions to cations, so they compare only between sites with like neighbours, and to about 0.03 electron. A positive imbalance makes Vzz more positive, but uneven p orbitals, which aren't counted, often outweigh it.", "The gradient at Ir is less sure than the known error says.", "At La1, La2, La3, Ga1, Ga2 and Ga3, a coarser mesh of k-points may change the gradient by up to a quarter, or by 0.04 × 10²¹ V/m² where it is small.", "Where the asymmetry is near 1, Vzz's sign and axis say little."]}, "run_times": {"this_property": ["r²SCAN single point with electric field gradients (14 atoms, 576 k-points): 90 s on 16 vCPUs (Intel Xeon).", "r²SCAN single point with electric field gradients on a coarser k-mesh as a check (14 atoms, 288 k-points): 3.0 min on 4 vCPUs (Intel Xeon).", "r²SCAN single point (14 atoms, 288 k-points): 22 s on 16 vCPUs (AMD EPYC).", "Together these used 42 vCPU-minutes."]}}